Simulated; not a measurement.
{"formula": "CrNiAs", "space_group": "Pnma", "property": "orbital make-up of the electronic states", "method": {"name": "r²SCAN, with Löwdin's projections of the states", "program": "our DFT code", "known_error": "In our tests on 61 crystals, our DFT code and VASP agreed within 0.05 eV on a centre and 1 point on a share nine times in ten, but another choice of orbitals often changes a share by 10 to 60% of itself, and typically moves a centre by 0.1 eV, or by 0.3 for an early metal's d and 0.7 for a metal's p."}, "notes": ["Our DFT code projects the states on free atoms' orbitals, made orthogonal by Löwdin's method, and our own script averages over energy, so counts and shares are approximate.", "A shell's centre is the mean energy of the middle 80% of its filled states, over all its element's atoms, and its marks are the means around their 10% and 90% points. Its count includes its share of the bonds, so a formally empty shell has one too.", "Energies are from the Fermi level, and states are counted down to −12 eV, or −17 for Cr 3d, As 4s and As 4p. A shell may have gaps between its marks, so its centre is a mean and needn't be a level. Weight in a distant band can pull a mark far out, and the centre too.", "Densities of states are of both spins, and are converged to about 5%, except beside narrow peaks and in dips. Those at the Fermi level are averaged over about 0.1 eV, so beside a steep edge they take in its tail.", "The rest of the states lies in shells that aren't named, such as most elements' outer s, or in no orbital, as between the atoms. Most metals' empty p shells aren't projected on, so their neighbours' counts and shares take in part of that weight.", "The remaining notes are on the crystal's structure and ground state.", "r²SCAN can give a metal moments that are too large, or that the real one lacks, and can choose the wrong order.", "r²SCAN's large moments on Cr made several metals' volumes over 5% too large in our tests."], "values": {"filled_shells": {"Cr 3d": {"electrons_per_atom": 5.1, "centre_eV": -2.08, "lower_mark_eV": -5.1, "upper_mark_eV": -0.6}, "Ni 3d": {"electrons_per_atom": 8.9, "centre_eV": -2.2, "lower_mark_eV": -4.2, "upper_mark_eV": -0.8}, "As 4s": {"electrons_per_atom": 1.6, "centre_eV": -12.64, "lower_mark_eV": -13.5, "upper_mark_eV": -8.9}, "As 4p": {"electrons_per_atom": 3.9, "centre_eV": -4.96, "lower_mark_eV": -6.9, "upper_mark_eV": -1.9}}, "states_at_the_fermi_level_per_eV_per_atom": 0.2, "mean_states_per_eV_per_atom_in_ranges_from_the_fermi_level": {"−1.5 to 0 eV": 1.05, "−0.3 to 0 eV": 0.34, "0 to 0.3 eV": 0.15, "0 to 1.5 eV": 0.48}, "shares_at_the_fermi_level_percent": {"Cr 3d": 43, "Ni 3d": 30, "As 4p": 19, "As 4s": 3, "the rest": 5}, "states_at_the_fermi_level_per_eV_per_atom_of_its_element": {"Cr 3d": 0.25, "Ni 3d": 0.18, "As 4s": 0.017, "As 4p": 0.11}}, "structure": {"cell": {"a": 6.221, "b": 3.663, "c": 7.056}, "sites": [["Cr", "4c", 0.0341, 0.25, 0.1744], ["Ni", "4c", 0.1355, 0.25, 0.5618], ["As", "4c", 0.2558, 0.25, 0.8731]], "relaxed_in": "r²SCAN", "starting_structure": "a calculated one from the Open Quantum Materials Database"}, "ground_state": {"method": "r²SCAN", "program": "our DFT code", "energy_above_hull_meV_per_atom": 0, "magnetic_order": "ferromagnetic"}, "notes_on_the_results": {"notes": ["Within 1.5 eV of the Fermi level the density of states, per eV and atom and averaged over about 0.1 eV, is highest (1.80) at the lower end of that range. Within 1.5 eV of the Fermi level it is lowest (0.15) at +0.15 eV."]}, "run_times": {"this_property": ["Our DFT code, r²SCAN single point with density of states (12 atoms, 300 k-points, 1,980-point k-mesh for the density of states, spin-polarised): 76 s on 16 vCPUs (AMD EPYC)."]}}